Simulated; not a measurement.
{"formula": "CaCo2O4", "space_group": "Pnma", "property": "point defect", "of": {"defect": "La on Ca's site"}, "method": {"name": "r²SCAN supercell at one k-point, searched from several starting structures in PBEsol, corrected for its size, and set against HSE06's band edges", "program": "VASP 6.6.1, with our DFT code for the band edges and the permittivity, and pydefect 0.10.1 for the correction"}, "notes": ["Charges from +1 to −1 were calculated, in a supercell of 112 atoms whose images lie 10.5 Å apart. There, at one mean-value k-point, away from Γ, VASP relaxed ten defect structures with PBEsol, and then, with r²SCAN, the best at each charge that the defect held. A relaxation stops, often at its first step in the second functional, once it is predicted to gain under 4 meV more in the first or 8 meV in the second, and that gain is counted. One that runs out of steps may have up to 50 meV left. The size correction (after Kumagai and Oba) uses a static permittivity of 11.4 to 11.6 by axis.", "Only the nearest neighbours are listed, so longer bonds may be left out. The host's Co may turn high-spin beside a defect, which wasn't sought, so lower states may have been missed. HSE06 may make the gap of a non-magnetic compound of Co far too wide, as it does pyrite's by over 1 eV, so levels may lie nearer one edge or both than is given. The edges' error also passes into the formation energies of charged states, and of those with a shallow or localised carrier.", "The remaining notes are on the crystal's structure and ground state.", "A real form can lie above another if it is made at high pressure or temperature. DFT can also misrank two forms, as r²SCAN puts rutile above anatase, and hcp Co above bcc.", "The gap in r²SCAN is typically 20 to 30% too narrow, by our tests."], "caution": "Some of these results are doubtful; see the notes after them.", "values": {"host_band_gap_eV": 3.56, "stable_charges": [1, 0], "further_charges_may_be_stable": true, "transition_levels": [{"charges": "+1/0", "above_valence_band_eV": 2.51, "below_conduction_band_eV": 1.05}], "formation_energy_with_fermi_level_at_valence_band_top_eV": {"+1": -0.44, "0": 2.07}, "formation_energy_with_fermi_level_in_mid_gap_eV": 1.34, "growth_for_these_energies": {"favours_the_defect": "most", "chemical_potentials_from_elements_at_0_K_eV": {"La": -6.79, "Ca": -4.78}, "in_equilibrium_with": ["solid CaO from the Materials Project", "solid Co₃O₄ from the Materials Project", "solid LaCoO₃ from the Materials Project"]}, "unpaired_electrons": {"+1": 0, "0": 1}, "capture_of_a_carrier": {"charge_before": 0, "captures": "hole", "zero_phonon_line_eV": 2.51, "relaxation_energy_eV": 0.32, "mean_phonon_energy_meV": 57, "huang_rhys_factor": 5.5, "classical_barrier_to_nonradiative_capture_eV": 3.79, "emission_peak_if_radiative_eV": 2.19, "emission_width_at_300_K_eV": 0.35}}, "structure": {"cell": {"a": 8.763, "b": 2.899, "c": 10.244}, "sites": [["Ca", "4c", 0.2385, 0.25, 0.1638], ["Co", "4c", 0.056, 0.25, 0.3883], ["Co", "4c", 0.0844, 0.25, 0.9024], ["O", "4c", 0.0804, 0.25, 0.5719], ["O", "4c", 0.3026, 0.25, 0.8453], ["O", "4c", 0.3862, 0.25, 0.5235], ["O", "4c", 0.4681, 0.25, 0.288]], "relaxed_in": "r²SCAN", "starting_structure": "a calculated one from the Materials Project"}, "ground_state": {"method": "r²SCAN", "program": "our DFT code", "energy_above_hull_meV_per_atom": 34, "magnetic_order": "none"}, "notes_on_the_results": {"notes": ["Aligned by the mean electrostatic potential, HSE06's valence-band top lies 1.53 eV below r²SCAN's, and its conduction-band bottom 0.79 eV above r²SCAN's, whose gap is 1.23 eV with the supercell's settings. Unless it is said below, a deep level stays put while those edges move, so its depth changes by that edge's shift.", "At a charge of +1, it has 8 O at 2.35 to 2.48 Å and 1 Co at 2.86 Å, where Ca had 8 O at 2.32 to 2.42 Å and 1 Co at 2.80 Å. At a charge of 0, with one unpaired electron and 57% of the atoms' spin on one Co, it has 8 O at 2.37 to 2.52 Å and 2 Co at 2.88 Å, where Ca had 8 O at 2.32 to 2.42 Å and 2 Co at 2.80 to 2.83 Å.", "At a charge of 0 the defect can capture a hole from the valence-band top, which frees 2.51 eV. The atoms then move, by 1.1 amu^½ Å in mass-weighted distance, and give 0.32 eV to phonons, so the emission peaks at 2.19 eV. Of that relaxation, 0.09 eV is the correction for the cell's size, mostly for the ions' polarisation beyond it. The motion and its forces are only those within the cell. By the forces that set off that motion, the phonons' mean energy is 57 meV, and so the Huang–Rhys factor is 5.5. That makes the band 0.32 eV wide at half its height in the cold, and 0.35 eV at 300 K. The two states' parabolas cross 3.8 eV up, which is the classical barrier to capture without light. Any error in HSE06's gap passes into these energies. Stiff modes rule the phonons' mean energy, so the Huang–Rhys factor is a lower bound. In our tests in GaN, this method's emission peaks were 0.15 to 0.9 eV too low.", "Where La has a partly filled d or f shell, its levels are less sure, since r²SCAN misplaces such a shell. At a charge of −1 the extra electrons spread widely from each of the search's usual starting structures that settled in PBEsol, whose conduction band lies too low. So four distorted starting structures were relaxed again at a k-point where that band lies 0.07 eV higher. None gave a settled structure with those electrons localised in the gap. A DX centre isn't ruled out.", "With the Fermi level at the valence-band top, the formation energy is 6.79 eV at a charge of −1. By these runs that charge is never stable, and in a larger cell the defect may not keep it.", "O₂ is taken as no richer than at 1000 K and 1 bar, and all else is at 0 K. With the Fermi level less than 0.44 eV above the valence-band top its energy is below zero, so it would form until it had pushed the Fermi level back.", "The remaining notes are on the crystal's structure and ground state.", "The crystal lies 34 meV per atom above another structure of this formula, one from the Materials Project in space group Pmmn."], "on_the_method": {"known_error": "Twenty donors' levels were 0.15 eV from measured ones on average, but the seven deeper than 0.1 eV were 0.4 off and the worst 1.4; formation energies were 0.5 eV off for Schottky and Frenkel pairs, nearly all in halides, and a like calculation of neutral oxygen vacancies was 0.8 eV off."}}, "run_times": {"this_property": ["Our DFT code, r²SCAN single point (28 atoms, 40 k-points): 13 s on 4 vCPUs (AMD EPYC).", "Our DFT code, HSE06 single point with band energies (28 atoms, 81 k-points, bands at 4 k-points): 5.1 min on 16 vCPUs (AMD EPYC).", "Our DFT code, r²SCAN single point with band energies (28 atoms, 108 k-points, bands at 4 k-points): 30 s on 4 vCPUs (AMD EPYC).", "Our DFT code, r²SCAN DFPT Γ-point phonons, permittivity and Born charges with their ground state (28 atoms, 108 k-points, further k-points of its own for the field's response): 1.9 min on 16 vCPUs (AMD EPYC).", "pydefect, finite-size charge corrections, 12 runs: 3 to 4 s each on 4 vCPUs (AMD EPYC), summing to 37 s.", "Its runs, timed or not, include those on the perfect crystal, and any on an element, but not those behind its hull of competing phases."]}}